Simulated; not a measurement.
{"formula": "AuVS2", "space_group": "R-3m", "property": "relaxed structure and formation energy", "method": {"name": "r²SCAN", "program": "dft", "known_error": "On magnetic metals in our tests, it missed measured formation enthalpies by 0.08 eV per atom and volumes by 2% on average. Its competing phases and elements may have used any of our builds. Put on one zero, their energies agreed within 0.13 meV per atom in nine of ten, but about one magnetic run in fifty ended in another state."}, "notes": ["A learned potential took the relaxation's first steps, and DFT finished it. No distortion of lower symmetry was looked for, except any that an order of spins or orbitals brings, so the crystal may be unstable against one.", "The values with spin–orbit coupling rest on a further run, with no atom moved and the spins started along c. All the others leave it out.", "The hull is built from a list of measured and predicted phases of these elements, in the same method. Most of those were relaxed by a learned potential and then loosely by DFT, which in a few left the potential's cell as it was.", "In our tests the cohesive energies of 22 transition metals missed by 0.4 eV per atom on average, and a compound carries its elements' errors in proportion.", "The states at the Fermi level are averaged over about 0.1 eV.", "The formation energy is relative to fcc Au, bcc V and orthorhombic S₈.", "Without a U, r²SCAN can turn an insulating sulfide or selenide with moments into a metal, as r²SCAN did GaV₄S₈ in our tests, though most such metals had no gap in HSE06 either.", "r²SCAN can give a metal moments that are too large, or that the real one lacks, and can choose the wrong order."], "caution": "Some of these results are doubtful; see the notes after them.", "structure": {"cell": {"a": 3.454, "c": 21.985}, "sites": [["Au", "3a", 0, 0, 0], ["V", "3b", 0, 0, 0.5], ["S", "6c", 0, 0, 0.1047]], "relaxed_in": "r²SCAN", "before_relaxation": {"source": "a calculated one from the Alexandria database", "space_group": "R-3m", "cell": {"a": 3.232, "c": 22.858}, "sites": [["Au", "3a", 0, 0, 0], ["V", "3b", 0, 0, 0.5], ["S", "6c", 0, 0, 0.1037]]}}, "values": {"formation_energy_eV_per_atom": -0.816, "energy_above_hull_meV_per_atom": 19, "cohesive_energy_eV_per_atom": 4.32, "band_gap_eV": 0.0, "states_at_fermi_level_per_eV_per_atom": 0.15, "unenhanced_sommerfeld_coefficient_mJ_per_K2_per_mol_of_atoms": 0.36, "density_g_per_cm3": 6.84, "volume_Å3_per_atom": 18.93, "magnetic_order": "antiferromagnetic", "kind_of_order_is_decided_in_this_method": false, "net_moment_μB_per_formula_unit": 0.0, "formation_energy_with_spin_orbit_eV_per_atom": -0.807, "band_gap_with_spin_orbit_eV": 0.0, "states_at_fermi_level_with_spin_orbit_per_eV_per_atom": 0.16, "dimensions_of_bonding": 3, "is_polar": false, "nearest_neighbours_Å": {"Au–S": 2.3, "V–S": 2.42}, "neighbours": {"Au": "2 S at 2.30 Å (180° apart)", "V": "6 S at 2.42 Å [VS₆ octahedron]", "S": "1 Au at 2.30 Å and 3 V at 2.42 Å"}, "shortest_distances_of_other_pairs_Å": {"Au–Au": 3.45, "V–V": 3.45}, "lowest_mixture_of_other_formulas": [{"formula": "V5S8", "space_group": "C2/m", "share_of_atoms": 0.406, "formation_energy_eV_per_atom": -1.2, "structure_is_from": "the Materials Project"}, {"formula": "Au2S", "space_group": "Pn-3m", "share_of_atoms": 0.375, "formation_energy_eV_per_atom": -0.112, "structure_is_from": "the Materials Project"}, {"formula": "V3S4", "space_group": "C2/m", "share_of_atoms": 0.219, "formation_energy_eV_per_atom": -1.304, "structure_is_from": "the Materials Project"}], "energy_above_that_mixture_meV_per_atom": -1}, "measured": ["Measured on VAuS2 (P63/mmc): volume 16.49 Å³/atom (diffraction)."], "notes_on_the_results": {"notes": ["Through its 6 S, V shares edges with 6 V. That count leaves out Au.", "The crystal lies 19 meV per atom above another structure of this formula, in space group P6_3/mmc. That structure has a formation energy of −0.835 eV per atom and 17.2 Å³ per atom, and is listed with 8 atoms in its primitive cell. On its own mesh of k-points, that structure's gap is 0.2 eV in r²SCAN (a full calculation may find another magnetic order, and a gap that differs by about 1 eV). The Materials Project or the COD lists a sample in that space group.", "The relaxed crystal is itself among the listed phases, one built by analogy with a form of AuCrS₂.", "The magnetic order is undecided, since the states that were compared may fill their orbitals differently.", "In its magnetic order, a distortion strains the crystal by up to 2.6% and shifts atoms by up to 0.04 Å, which is averaged out in the structure that is given. Before that averaging, V has 6 S (4 at 2.40 and 2 at 2.44 Å).", "It has no gap, as the valence and conduction bands overlap, by at least 0.32 eV.", "With spin–orbit coupling it has no gap, as the valence and conduction bands overlap by at least 0.34 eV. Without it there is none, as they overlap by at least 0.32 eV. The two overlaps come from different k-points, so a change in them needn't all be the coupling's."]}, "run_times": {"relaxation_and_ground_state": ["The learned potential PET-OMat, first guess at the structure, which DFT may not use (4 atoms): 8 s on 4 vCPUs (AMD EPYC).", "r²SCAN single point, 9 runs: from 6 s (4 atoms, 800 k-points, light settings) to 18 s (8 atoms, 200 k-points, spin-polarised, light settings) on 4 vCPUs (AMD EPYC), summing to 1.7 min.", "r²SCAN single point, 7 runs (spin-polarised): from 9 s (8 atoms, 392 k-points, light settings) to 42 s (8 atoms, 2,048 k-points) on 16 vCPUs (AMD EPYC), summing to 2.4 min.", "r²SCAN relaxation (4 atoms, 722 k-points, 6 steps): 13 s on 4 vCPUs (AMD EPYC).", "r²SCAN relaxation, 5 runs: from 8 s (8 atoms, 240 k-points, spin-polarised, 2 steps) to 22 s (8 atoms, 288 k-points, spin-polarised, 7 steps) on 16 vCPUs (AMD EPYC), summing to 68 s.", "r²SCAN single point, 4 runs (spin-polarised): from 8 s (4 atoms, 400 k-points, light settings) to 11 s (4 atoms, 196 k-points) on 4 vCPUs, summing to 41 s.", "r²SCAN relaxation (4 atoms, 578 k-points, spin-polarised, 5 steps): 69 s on 4 vCPUs (AMD EPYC).", "r²SCAN relaxation (4 atoms, 3,200 k-points, spin-polarised, 3 steps): 51 s on 16 vCPUs (AMD EPYC).", "r²SCAN single point with band energies, 2 runs (8 atoms, 2,048 k-points, spin-polarised): 36 s (bands at 16 k-points) and 61 s (bands at 404 k-points) on 16 vCPUs (AMD EPYC).", "r²SCAN single point with density of states (8 atoms, 135 k-points, 1,080-point k-mesh for the density of states, spin-polarised): 13 s on 16 vCPUs (AMD EPYC).", "r²SCAN+SOC single point with density of states (8 atoms, 135 k-points, 1,080-point k-mesh for the density of states): 59 s on 16 vCPUs (AMD EPYC).", "r²SCAN+SOC single point with band energies (8 atoms, 135 k-points, bands at 11 k-points): 15 s on 16 vCPUs (AMD EPYC).", "Together these used 2.3 vCPU-hours."]}}